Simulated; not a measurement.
{"formula": "Na2AgF6", "space_group": "P2_1/c", "property": "magnetic ground state among collinear orders", "method": {"name": "r²SCAN", "program": "dft", "known_error": "On insulators without a U in our tests, it told rightly whether a magnet has a net moment or is an antiferromagnet in 124 of 135, missed measured ordered moments by 0.4 μB on average, and gave an order to 9 of 22 that really have none. Its competing phases and elements may have used any of our builds. Put on one zero, their energies agreed within 0.13 meV per atom in nine of ten, but about one magnetic run in fifty ended in another state."}, "notes": ["The moments are spins alone, and a site's is that within a sphere whose radius is about 0.4 of its atom's shortest bond.", "A label such as F2 counts that element's sites, in the structure's order."], "caution": "Some of these results are doubtful; see the notes after them.", "values": {"magnetic_order": "antiferromagnetic", "kind_of_order_is_decided_in_this_method": false, "net_moment_μB_per_formula_unit": 0.0, "site_moments_μB": {"Ag": [0.38, -0.38], "F2": [0.05, -0.05], "F3": [0.23, -0.23]}, "list_of_orders": [{"order": "the ground state's order (spins opposed in half of the Ag–Ag pairs at 5.26 Å, all at 5.69 Å and all at 5.72 Å)", "energy_meV_per_magnetic_atom": -0.3}, {"order": "spins opposed in half of the Ag–Ag pairs at 5.26 Å, all at 5.69 Å and none at 5.72 Å", "energy_meV_per_magnetic_atom": -0.3}, {"order": "spins opposed in all of the Ag–Ag pairs at 5.26 Å, none at 5.69 Å and all at 5.72 Å", "energy_meV_per_magnetic_atom": -0.1}, {"order": "spins opposed in half of the Ag–Ag pairs at 5.26 Å, none at 5.69 Å and all at 5.72 Å", "energy_meV_per_magnetic_atom": 0.0}, {"order": "parallel spins", "energy_meV_per_magnetic_atom": 0}]}, "structure": {"cell": {"a": 5.716, "b": 5.689, "c": 8.85, "beta": 118.27}, "sites": [["Na", "4e", 0.3311, 0.0879, 0.7806], ["Ag", "2a", 0, 0, 0], ["F", "4e", 0.0505, 0.0828, 0.2226], ["F", "4e", 0.237, 0.7333, 0.0937], ["F", "4e", 0.3469, 0.1861, 0.0549]], "relaxed_in": "r²SCAN", "starting_structure": "a calculated one from the Alexandria database"}, "ground_state": {"method": "r²SCAN", "program": "dft", "energy_above_hull_meV_per_atom": 4}, "notes_on_the_results": {"notes": ["By their coarse meshes of k-points, the list's energies can be several meV off.", "The lowest orders that were compared lie within 1 meV per magnetic atom of each other, so in this method the crystal would order only below about 10 K, if at all, unless other pairs of spins couple more strongly.", "Learned potentials relaxed some other structures of this formula and put them higher, and DFT didn't calculate them, so one may still be lower.", "The magnetic order is undecided, since the lowest states are too close to rank with confidence. One of them has a net moment of 1.0 μB per formula unit, and the values are for another. Spins are opposed in half of the Ag–Ag pairs at 5.26 Å and in all at 5.69 Å. The spins form alternating (1 1 −1) layers, 4.0 Å apart.", "This is the lowest state found from nine collinear starts. The list's distances and energies, per Ag, are from rougher runs with fewer k-points, on the structure relaxed from parallel spins. With the full k-points, and relaxed only where that promised a gain, this state lies 0.3 meV per Ag below parallel spins. Relaxing this order promised next to no gain, so its structure is the one to which the parallel start relaxed. The gap depends on the order: in r²SCAN and on the same k-points, another state, with a net moment of 1.0 μB per formula unit, has a gap that is 0.08 eV narrower. The list leaves out further states, from 0.0 up.", "Without a U, the gap in r²SCAN of a compound with moments on an open d shell can be several times too narrow."]}}